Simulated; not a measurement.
{"formula": "Ta6Nb5Sb", "space_group": "Immm", "property": "orbital make-up of the electronic states", "method": {"name": "r²SCAN, with Löwdin's projections of the states", "program": "our DFT code", "known_error": "In our tests on 61 crystals, our DFT code and VASP agreed within 0.05 eV on a centre and 1 point on a share nine times in ten, but another choice of orbitals often changes a share by 10 to 60% of itself, and typically moves a centre by 0.1 eV, or by 0.3 for an early metal's d and 0.7 for a metal's p."}, "notes": ["Our DFT code projects the states on free atoms' orbitals, made orthogonal by Löwdin's method, and our own script averages over energy, so counts and shares are approximate.", "A shell's centre is the mean energy of the middle 80% of its filled states, over all its element's atoms, and its marks are the means around their 10% and 90% points. Its count includes its share of the bonds, so a formally empty shell has one too.", "Energies are from the Fermi level, and states are counted down to −17 eV. A shell may have gaps between its marks, so its centre is a mean and needn't be a level. Weight in a distant band can pull a mark far out, and the centre too.", "Densities of states are of both spins, and are converged to about 5%, except beside narrow peaks and in dips. Those at the Fermi level are averaged over about 0.1 eV, so beside a steep edge they take in its tail.", "The rest of the states lies in shells that aren't named, such as most elements' outer s, or in no orbital, as between the atoms. Most metals' empty p shells aren't projected on, so their neighbours' counts and shares take in part of that weight.", "These states are calculated without spin–orbit coupling, which would split Sb 5p and Ta 5d."], "values": {"filled_shells": {"Ta 5d": {"electrons_per_atom": 4.0, "centre_eV": -1.75, "lower_mark_eV": -3.8, "upper_mark_eV": -0.3}, "Nb 4d": {"electrons_per_atom": 4.3, "centre_eV": -1.75, "lower_mark_eV": -3.8, "upper_mark_eV": -0.4}, "Sb 5s": {"electrons_per_atom": 1.4, "centre_eV": -10.85, "lower_mark_eV": -11.2, "upper_mark_eV": -6.3}, "Sb 5p": {"electrons_per_atom": 3.4, "centre_eV": -4.46, "lower_mark_eV": -6.0, "upper_mark_eV": -1.5}}, "states_at_the_fermi_level_per_eV_per_atom": 1.09, "mean_states_per_eV_per_atom_in_ranges_from_the_fermi_level": {"−1.5 to 0 eV": 1.35, "−0.3 to 0 eV": 1.29, "0 to 0.3 eV": 0.94, "0 to 1.5 eV": 0.59}, "shares_at_the_fermi_level_percent": {"Ta 5d": 47, "Nb 4d": 37, "Sb 5p": 2, "the rest": 14}, "states_at_the_fermi_level_per_eV_per_atom_of_its_element": {"Ta 5d": 1.04, "Nb 4d": 0.98, "Sb 5s": 0.048, "Sb 5p": 0.2}}, "structure": {"cell": {"a": 4.675, "b": 9.385, "c": 9.979}, "sites": [["Ta", "4g", 0, 0.2536, 0], ["Ta", "8l", 0, 0.2542, 0.3308], ["Nb", "2b", 0, 0.5, 0.5], ["Nb", "4i", 0, 0, 0.1664], ["Nb", "4j", 0.5, 0, 0.3273], ["Sb", "2c", 0.5, 0.5, 0]], "relaxed_in": "r²SCAN", "starting_structure": "a calculated one from the Alexandria database"}, "ground_state": {"method": "r²SCAN", "program": "our DFT code", "energy_above_hull_meV_per_atom": 103, "magnetic_order": "none"}, "notes_on_the_results": {"notes": ["Within 1.5 eV of the Fermi level the density of states, per eV and atom and averaged over about 0.1 eV, is highest (1.56) at −1.40 eV. It stays above half of that from −1.83 to +0.28 eV, which reaches beyond those 1.5 eV. Within 1.5 eV of the Fermi level it is lowest (0.29) at +1.40 eV."]}, "run_times": {"this_property": ["Our DFT code, r²SCAN single point with density of states (12 atoms, 9×9×9 k-mesh, 16×16×16 k-mesh for the density of states): 52 s on 16 vCPUs (AMD EPYC)."]}}